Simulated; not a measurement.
{"formula": "C12H14Cl2N2", "space_group": "Pnnm", "property": "band gap", "method": {"name": "HSE06, without phonons or spin–orbit coupling, but for the values that name the coupling", "program": "dft", "known_error": ""}, "notes": ["HSE06's band edges were sought on its k-mesh, at points where the ground state's bands lie at or near their edges, and where its own levels pointed to a narrower gap. So a place that symmetry doesn't fix is usually taken from those bands, and is only rough.", "Coordinates of k are in the reciprocal axes of the conventional cell."], "structure": {"cell": {"a": 6.34, "b": 13.113, "c": 7.105}, "sites": [["C", "4g", 0.0971, 0.0309, 0], ["C", "4g", 0.3309, 0.8028, 0], ["C", "8h", 0.1196, 0.6141, 0.3352], ["C", "8h", 0.1935, 0.0608, 0.1686], ["H", "4g", 0.3767, 0.7224, 0], ["H", "8h", 0.0323, 0.6351, 0.2094], ["H", "8h", 0.1287, 0.0412, 0.3045], ["H", "8h", 0.2569, 0.3211, 0.3725], ["N", "4g", 0.4727, 0.138, 0], ["Cl", "4g", 0.2711, 0.3698, 0]], "relaxed_in": "r²SCAN+rVV10", "starting_structure": "a measured one from the Crystallography Open Database"}, "values": {"band_gap_eV": 2.92, "gap_type": "direct", "valence_top_at": "near k = (0.42, 0, 0)", "conduction_bottom_at": "near k = (0.42, 0, 0)", "least_direct_gap_eV": 2.92, "band_gap_with_spin_orbit_eV": 2.9}, "ground_state": {"method": "r²SCAN+rVV10", "program": "dft", "energy_above_hull_meV_per_atom": 213, "band_gap_eV": 2.1, "magnetic_order": "none"}, "notes_on_the_results": {"notes": ["The gap with spin–orbit coupling is HSE06's, less the 0.02 eV that the coupling takes from the gap in r²SCAN on this structure.", "The remaining notes are on the crystal's structure and ground state.", "Another structure of this formula, a measured one (COD 1556810) in space group P-1, made of separate Cl and C₁₂H₁₄N₂ groups whose atoms are bonded differently, lies 62 meV per atom below the crystal."]}, "run_times": {"this_property": ["HSE06 single point with band energies (60 atoms, 18 k-points, bands at 9 k-points): 36 s on 32 vCPUs (Intel Xeon).", "r²SCAN single point (60 atoms, 18 k-points): 24 s on 4 vCPUs (Intel Xeon).", "r²SCAN single point (60 atoms, 64 k-points): 14 s on 16 vCPUs (Intel Xeon).", "r²SCAN single point with band energies, 3 runs (60 atoms, 18 k-points): from 4 s (bands at 7 k-points) to 20 s (bands at 24 k-points) on 16 vCPUs, summing to 41 s.", "r²SCAN+SOC single point with band energies (60 atoms, 18 k-points, with a search for the band edges over many further k-points): 17 s on 16 vCPUs (Intel Xeon).", "Together these used 40 vCPU-minutes.", "Of these, the runs added for a study of the band edges with spin–orbit coupling (methods run: r²SCAN, r²SCAN+SOC) used 21 vCPU-minutes.", "A calculation may also rest on runs that weren't added for it."]}}